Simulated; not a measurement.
{"formula": "K3Tl3CdF8", "space_group": "R-3m", "property": "band gap", "method": {"name": "HSE06, without phonons or spin–orbit coupling, but for the values that name the coupling", "program": "dft", "known_error": "In our tests on ten halides of Tl or Pb, HSE06 without spin–orbit coupling missed the measured gap by 0.3 eV on average, either way."}, "notes": ["The change that spin–orbit coupling makes to the gap is from HSE06 made self-consistent with it.", "In our tests on five halides of Tl or Pb, HSE06's gap with the coupling was 0.4 to 1.0 eV narrower than the measured one.", "Coordinates of k are in the reciprocal axes of the conventional cell."], "values": {"band_gap_eV": 4.79, "gap_type": "direct", "valence_top_at": "zone-boundary point k = (0, 0, 1.5)", "conduction_bottom_at": "zone-boundary point k = (0, 0, 1.5)", "least_direct_gap_eV": 4.79, "band_gap_with_spin_orbit_eV": 4.6, "least_direct_gap_with_spin_orbit_eV": 4.6}, "structure": {"cell": {"a": 7.546, "c": 18.98}, "sites": [["K", "9d", 0.5, 0, 0.5], ["Tl", "9e", 0.5, 0, 0], ["Cd", "3b", 0, 0, 0.5], ["F", "6c", 0, 0, 0.2439], ["F", "18h", 0.1423, 0.8577, 0.567]], "relaxed_in": "r²SCAN", "starting_structure": "a calculated one from the Alexandria database"}, "ground_state": {"method": "r²SCAN", "program": "dft", "energy_above_hull_meV_per_atom": 32, "band_gap_eV": 4.12, "band_gap_with_spin_orbit_eV": 3.92, "magnetic_order": "none"}, "run_times": {"this_property": ["HSE06 single point with band energies, 2 runs (15 atoms, 16 k-points): 14 s (bands at 1 k-point) and 23 s (bands at 2 k-points) on 16 vCPUs (Intel Xeon).", "HSE06+SOC single point with band energies (15 atoms, 16 k-points, bands at 1 k-point): 89 s on 16 vCPUs (Intel Xeon).", "Together these used 34 vCPU-minutes."]}}